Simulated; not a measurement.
{"series": "A free film of a compound in the phase tetragonal (P4₂/nmc) with (001) faces, 6 layers of cations thick, at its crystal's own lattice, with 2 × (O replaced by 2 F) on each face of the cell", "what_changes": "the compound", "about": "These values are gathered from the members' own records, and the series may have further members that aren't given here. A pair of members is compared in the methods that have both. The methods disagree on it if two put it in opposite orders, each by more than any stated margin, and it's otherwise too close to tell if one is within that margin. Signs are counted likewise. A percentage is null where the mean size is within the margin. Agreement between methods doesn't show that they're right.", "quantities": [{"quantity": "the mean surface energy of its two faces, against free HF and H2O at 0 K, in J/m²", "methods_and_checks": ["Single points, in VASP unless another code is named, on r²SCAN+rVV10 structures that the learned potential PET-MAD searched, at 0 K with static nuclei. One-shot HSE06 is HSE06's energy and levels on r²SCAN+rVV10's orbitals, without self-consistency. It hasn't been checked against measurements. A search with twice the effort, from another seed, found a lower form, by over 0.02 J/m², in 3 of 34 films with an ending or moved ions that keep their phase. The largest gain was 0.09 J/m², or 8% of their mean surface energy. The records give the forms so found, but a film with no such start may have missed as much."], "members": [{"member": "HfO2", "note": "A film that we count as having left this phase is 0.46 J/m² lower in r²SCAN+rVV10. Any faces with which it leaves its phase are passed over, so its faces needn't be those that it has at other thicknesses. The bare film that its change counts from is only metastable, 0.19 J/m² over one that has left the phase, in r²SCAN+rVV10.", "r²SCAN+rVV10": -0.85, "r²SCAN": -0.99, "PBEsol": -0.752, "LDA": -0.996, "one-shot HSE06": -0.786, "HSE06": -0.787}, {"member": "ZrO2", "note": "A film that we count as having left this phase is 0.38 J/m² lower in r²SCAN+rVV10. Any faces with which it leaves its phase are passed over, so its faces needn't be those that it has at other thicknesses. The bare film that its change counts from is only metastable, 0.03 J/m² over one that has left the phase, in r²SCAN+rVV10.", "r²SCAN+rVV10": -0.889, "r²SCAN": -1.017, "PBEsol": -0.814, "LDA": -1.042, "one-shot HSE06": -0.855, "HSE06": -0.862}, {"member": "Hf0.5Zr0.5O2", "note": "A film that we count as having left this phase is 0.41 J/m² lower in r²SCAN+rVV10. Any faces with which it leaves its phase are passed over, so its faces needn't be those that it has at other thicknesses. The bare film that its change counts from is only metastable, 0.13 J/m² over one that has left the phase, in r²SCAN+rVV10.", "r²SCAN+rVV10": -0.881, "r²SCAN": -1.016, "PBEsol": -0.788, "LDA": -1.026, "one-shot HSE06": -0.831, "HSE06": -0.838}], "agreement": {"margin": 0.02, "all methods": {"on_each_member's_sign": {"agree": 3, "disagree": 0}, "on_each_pair's_order": {"agree": 2, "disagree": 0, "too_close_to_tell": 1}}, "r²SCAN against r²SCAN+rVV10": {"on_each_member's_sign": {"agree": 3, "disagree": 0}, "on_each_pair's_order": {"agree": 2, "disagree": 0, "too_close_to_tell": 1}, "mean_difference": -0.134, "mean_absolute_difference_as_percent_of_the_mean_size": 15.4, "mean_absolute_difference_in_changes_between_members_as_percent_of_their_mean_size": 30.8}, "PBEsol against r²SCAN+rVV10": {"on_each_member's_sign": {"agree": 3, "disagree": 0}, "on_each_pair's_order": {"agree": 2, "disagree": 0, "too_close_to_tell": 1}, "mean_difference": 0.0887, "mean_absolute_difference_as_percent_of_the_mean_size": 10.2, "mean_absolute_difference_in_changes_between_members_as_percent_of_their_mean_size": 59.0}, "LDA against r²SCAN+rVV10": {"on_each_member's_sign": {"agree": 3, "disagree": 0}, "on_each_pair's_order": {"agree": 2, "disagree": 0, "too_close_to_tell": 1}, "mean_difference": -0.148, "mean_absolute_difference_as_percent_of_the_mean_size": 16.9, "mean_absolute_difference_in_changes_between_members_as_percent_of_their_mean_size": 20.5}, "one-shot HSE06 against r²SCAN+rVV10": {"on_each_member's_sign": {"agree": 3, "disagree": 0}, "on_each_pair's_order": {"agree": 2, "disagree": 0, "too_close_to_tell": 1}, "mean_difference": 0.0493, "mean_absolute_difference_as_percent_of_the_mean_size": 5.6, "mean_absolute_difference_in_changes_between_members_as_percent_of_their_mean_size": 76.9}, "HSE06 against r²SCAN+rVV10": {"on_each_member's_sign": {"agree": 3, "disagree": 0}, "on_each_pair's_order": {"agree": 2, "disagree": 0, "too_close_to_tell": 1}, "mean_difference": 0.0443, "mean_absolute_difference_as_percent_of_the_mean_size": 5.1, "mean_absolute_difference_in_changes_between_members_as_percent_of_their_mean_size": 92.3}}}, {"quantity": "the film's energy over the compound's usual crystal, against free HF and H2O at 0 K, in meV per cation", "methods_and_checks": ["Single points, in VASP unless another code is named, on r²SCAN+rVV10 structures that the learned potential PET-MAD searched, at 0 K with static nuclei. One-shot HSE06 is HSE06's energy and levels on r²SCAN+rVV10's orbitals, without self-consistency. It hasn't been checked against measurements. A search with twice the effort, from another seed, found a lower form, by over 0.02 J/m², in 3 of 34 films with an ending or moved ions that keep their phase. The largest gain was 0.09 J/m², or 8% of their mean surface energy. The records give the forms so found, but a film with no such start may have missed as much."], "members": [{"member": "HfO2", "note": "A film that we count as having left this phase is 0.46 J/m² lower in r²SCAN+rVV10. Any faces with which it leaves its phase are passed over, so its faces needn't be those that it has at other thicknesses. The bare film that its change counts from is only metastable, 0.19 J/m² over one that has left the phase, in r²SCAN+rVV10.", "r²SCAN+rVV10": -97.0, "r²SCAN": -114.4, "PBEsol": -64.0, "LDA": -148.9, "one-shot HSE06": -52.4, "HSE06": -53.4}, {"member": "ZrO2", "note": "A film that we count as having left this phase is 0.38 J/m² lower in r²SCAN+rVV10. Any faces with which it leaves its phase are passed over, so its faces needn't be those that it has at other thicknesses. The bare film that its change counts from is only metastable, 0.03 J/m² over one that has left the phase, in r²SCAN+rVV10.", "r²SCAN+rVV10": -178.2, "r²SCAN": -193.7, "PBEsol": -140.1, "LDA": -225.3, "one-shot HSE06": -133.1, "HSE06": -136.5}, {"member": "Hf0.5Zr0.5O2", "note": "A film that we count as having left this phase is 0.41 J/m² lower in r²SCAN+rVV10. Any faces with which it leaves its phase are passed over, so its faces needn't be those that it has at other thicknesses. The bare film that its change counts from is only metastable, 0.13 J/m² over one that has left the phase, in r²SCAN+rVV10.", "r²SCAN+rVV10": -140.3, "r²SCAN": -157.2, "PBEsol": -103.4, "LDA": -189.0, "one-shot HSE06": -96.1, "HSE06": -99.1}], "agreement": {"margin": 3.0, "all methods": {"on_each_member's_sign": {"agree": 3, "disagree": 0}, "on_each_pair's_order": {"agree": 3, "disagree": 0}}, "r²SCAN against r²SCAN+rVV10": {"on_each_member's_sign": {"agree": 3, "disagree": 0}, "on_each_pair's_order": {"agree": 3, "disagree": 0}, "mean_difference": -16.6, "mean_absolute_difference_as_percent_of_the_mean_size": 12.0, "mean_absolute_difference_in_changes_between_members_as_percent_of_their_mean_size": 2.3}, "PBEsol against r²SCAN+rVV10": {"on_each_member's_sign": {"agree": 3, "disagree": 0}, "on_each_pair's_order": {"agree": 3, "disagree": 0}, "mean_difference": 36.0, "mean_absolute_difference_as_percent_of_the_mean_size": 26.0, "mean_absolute_difference_in_changes_between_members_as_percent_of_their_mean_size": 6.3}, "LDA against r²SCAN+rVV10": {"on_each_member's_sign": {"agree": 3, "disagree": 0}, "on_each_pair's_order": {"agree": 3, "disagree": 0}, "mean_difference": -49.2, "mean_absolute_difference_as_percent_of_the_mean_size": 35.5, "mean_absolute_difference_in_changes_between_members_as_percent_of_their_mean_size": 5.9}, "one-shot HSE06 against r²SCAN+rVV10": {"on_each_member's_sign": {"agree": 3, "disagree": 0}, "on_each_pair's_order": {"agree": 3, "disagree": 0}, "mean_difference": 44.6, "mean_absolute_difference_as_percent_of_the_mean_size": 32.2, "mean_absolute_difference_in_changes_between_members_as_percent_of_their_mean_size": 1.1}, "HSE06 against r²SCAN+rVV10": {"on_each_member's_sign": {"agree": 3, "disagree": 0}, "on_each_pair's_order": {"agree": 3, "disagree": 0}, "mean_difference": 42.2, "mean_absolute_difference_as_percent_of_the_mean_size": 30.4, "mean_absolute_difference_in_changes_between_members_as_percent_of_their_mean_size": 3.0}}}, {"quantity": "the film's gap, in eV", "methods_and_checks": ["Single points, in VASP unless another code is named, on r²SCAN+rVV10 structures that the learned potential PET-MAD searched, at 0 K with static nuclei. One-shot HSE06 is HSE06's energy and levels on r²SCAN+rVV10's orbitals, without self-consistency. The crystals' ionisation energies in HSE06, one-shot or self-consistent, against 9 from photoemission on oxides and GaN: 7% off on average (our mark is 10%), and 3 are too large in size; the changes between them are 71% off (mark 50%), and 24 of 27 go the right way. This missed our marks. A search with twice the effort, from another seed, found a lower form, by over 0.02 J/m², in 3 of 34 films with an ending or moved ions that keep their phase. The largest gain was 0.09 J/m², or 8% of their mean surface energy. The records give the forms so found, but a film with no such start may have missed as much. One-shot gaps are wider than self-consistent ones by 10% in TiO2, 32% in CeO2, and within 5% of them in our other compounds that had both."], "members": [{"member": "HfO2", "note": "A film that we count as having left this phase is 0.46 J/m² lower in r²SCAN+rVV10. Any faces with which it leaves its phase are passed over, so its faces needn't be those that it has at other thicknesses. The bare film that its change counts from is only metastable, 0.19 J/m² over one that has left the phase, in r²SCAN+rVV10.", "r²SCAN+rVV10": 4.59, "one-shot HSE06": 5.88, "HSE06": 5.7}, {"member": "ZrO2", "note": "A film that we count as having left this phase is 0.38 J/m² lower in r²SCAN+rVV10. Any faces with which it leaves its phase are passed over, so its faces needn't be those that it has at other thicknesses. The bare film that its change counts from is only metastable, 0.03 J/m² over one that has left the phase, in r²SCAN+rVV10.", "r²SCAN+rVV10": 4.44, "one-shot HSE06": 5.75, "HSE06": 5.6}, {"member": "Hf0.5Zr0.5O2", "note": "A film that we count as having left this phase is 0.41 J/m² lower in r²SCAN+rVV10. Any faces with which it leaves its phase are passed over, so its faces needn't be those that it has at other thicknesses. The bare film that its change counts from is only metastable, 0.13 J/m² over one that has left the phase, in r²SCAN+rVV10.", "r²SCAN+rVV10": 4.35, "one-shot HSE06": 5.67, "HSE06": 5.51}], "agreement": {"margin": 0.05, "all methods": {"on_each_member's_sign": {"agree": 3, "disagree": 0}, "on_each_pair's_order": {"agree": 3, "disagree": 0}}, "one-shot HSE06 against r²SCAN+rVV10": {"on_each_member's_sign": {"agree": 3, "disagree": 0}, "on_each_pair's_order": {"agree": 3, "disagree": 0}, "mean_difference": 1.31, "mean_absolute_difference_as_percent_of_the_mean_size": 29.3, "mean_absolute_difference_in_changes_between_members_as_percent_of_their_mean_size": 12.5}, "HSE06 against r²SCAN+rVV10": {"on_each_member's_sign": {"agree": 3, "disagree": 0}, "on_each_pair's_order": {"agree": 3, "disagree": 0}, "mean_difference": 1.14, "mean_absolute_difference_as_percent_of_the_mean_size": 25.6, "mean_absolute_difference_in_changes_between_members_as_percent_of_their_mean_size": 20.8}}}, {"quantity": "the crystal's ionisation energy through the film's faces, as their mean, in eV", "methods_and_checks": ["Single points, in VASP unless another code is named, on r²SCAN+rVV10 structures that the learned potential PET-MAD searched, at 0 K with static nuclei. One-shot HSE06 is HSE06's energy and levels on r²SCAN+rVV10's orbitals, without self-consistency. The crystals' ionisation energies in HSE06, one-shot or self-consistent, against 9 from photoemission on oxides and GaN: 7% off on average (our mark is 10%), and 3 are too large in size; the changes between them are 71% off (mark 50%), and 24 of 27 go the right way. This missed our marks. A search with twice the effort, from another seed, found a lower form, by over 0.02 J/m², in 3 of 34 films with an ending or moved ions that keep their phase. The largest gain was 0.09 J/m², or 8% of their mean surface energy. The records give the forms so found, but a film with no such start may have missed as much. One-shot gaps are wider than self-consistent ones by 10% in TiO2, 32% in CeO2, and within 5% of them in our other compounds that had both."], "members": [{"member": "HfO2", "note": "A film that we count as having left this phase is 0.46 J/m² lower in r²SCAN+rVV10. Any faces with which it leaves its phase are passed over, so its faces needn't be those that it has at other thicknesses. The bare film that its change counts from is only metastable, 0.19 J/m² over one that has left the phase, in r²SCAN+rVV10.", "r²SCAN+rVV10": 8.71, "one-shot HSE06": 9.43, "HSE06": 9.53}, {"member": "ZrO2", "note": "A film that we count as having left this phase is 0.38 J/m² lower in r²SCAN+rVV10. Any faces with which it leaves its phase are passed over, so its faces needn't be those that it has at other thicknesses. The bare film that its change counts from is only metastable, 0.03 J/m² over one that has left the phase, in r²SCAN+rVV10.", "r²SCAN+rVV10": 8.65, "one-shot HSE06": 9.37, "HSE06": 9.45}, {"member": "Hf0.5Zr0.5O2", "note": "A film that we count as having left this phase is 0.41 J/m² lower in r²SCAN+rVV10. Any faces with which it leaves its phase are passed over, so its faces needn't be those that it has at other thicknesses. The bare film that its change counts from is only metastable, 0.13 J/m² over one that has left the phase, in r²SCAN+rVV10.", "r²SCAN+rVV10": 8.72, "one-shot HSE06": 9.43, "HSE06": 9.51}], "agreement": {"margin": 0.05, "all methods": {"on_each_member's_sign": {"agree": 3, "disagree": 0}, "on_each_pair's_order": {"agree": 2, "disagree": 0, "too_close_to_tell": 1}}, "one-shot HSE06 against r²SCAN+rVV10": {"on_each_member's_sign": {"agree": 3, "disagree": 0}, "on_each_pair's_order": {"agree": 2, "disagree": 0, "too_close_to_tell": 1}, "mean_difference": 0.717, "mean_absolute_difference_as_percent_of_the_mean_size": 8.2, "mean_absolute_difference_in_changes_between_members_as_percent_of_their_mean_size": null}, "HSE06 against r²SCAN+rVV10": {"on_each_member's_sign": {"agree": 3, "disagree": 0}, "on_each_pair's_order": {"agree": 2, "disagree": 0, "too_close_to_tell": 1}, "mean_difference": 0.803, "mean_absolute_difference_as_percent_of_the_mean_size": 9.2, "mean_absolute_difference_in_changes_between_members_as_percent_of_their_mean_size": null}}}, {"quantity": "the energy of the change from the bare film, against free HF and H2O at 0 K, in eV for each (O replaced by 2 F)", "methods_and_checks": ["Single points, in VASP unless another code is named, on r²SCAN+rVV10 structures that the learned potential PET-MAD searched, at 0 K with static nuclei. One-shot HSE06 is HSE06's energy and levels on r²SCAN+rVV10's orbitals, without self-consistency. It hasn't been checked against measurements. A search with twice the effort, from another seed, found a lower form, by over 0.02 J/m², in 3 of 34 films with an ending or moved ions that keep their phase. The largest gain was 0.09 J/m², or 8% of their mean surface energy. The records give the forms so found, but a film with no such start may have missed as much."], "members": [{"member": "HfO2", "note": "A film that we count as having left this phase is 0.46 J/m² lower in r²SCAN+rVV10. Any faces with which it leaves its phase are passed over, so its faces needn't be those that it has at other thicknesses. The bare film that its change counts from is only metastable, 0.19 J/m² over one that has left the phase, in r²SCAN+rVV10.", "r²SCAN+rVV10": -2.082, "r²SCAN": -1.964, "PBEsol": -1.742, "LDA": -2.177, "one-shot HSE06": -1.681, "HSE06": -1.679}, {"member": "ZrO2", "note": "A film that we count as having left this phase is 0.38 J/m² lower in r²SCAN+rVV10. Any faces with which it leaves its phase are passed over, so its faces needn't be those that it has at other thicknesses. The bare film that its change counts from is only metastable, 0.03 J/m² over one that has left the phase, in r²SCAN+rVV10.", "r²SCAN+rVV10": -2.047, "r²SCAN": -1.937, "PBEsol": -1.748, "LDA": -2.182, "one-shot HSE06": -1.713, "HSE06": -1.722}, {"member": "Hf0.5Zr0.5O2", "note": "A film that we count as having left this phase is 0.41 J/m² lower in r²SCAN+rVV10. Any faces with which it leaves its phase are passed over, so its faces needn't be those that it has at other thicknesses. The bare film that its change counts from is only metastable, 0.13 J/m² over one that has left the phase, in r²SCAN+rVV10.", "r²SCAN+rVV10": -2.067, "r²SCAN": -1.954, "PBEsol": -1.746, "LDA": -2.184, "one-shot HSE06": -1.703, "HSE06": -1.709}], "agreement": {"margin": 0.03, "all methods": {"on_each_member's_sign": {"agree": 3, "disagree": 0}, "on_each_pair's_order": {"agree": 0, "disagree": 1, "too_close_to_tell": 2}}, "r²SCAN against r²SCAN+rVV10": {"on_each_member's_sign": {"agree": 3, "disagree": 0}, "on_each_pair's_order": {"agree": 0, "disagree": 0, "too_close_to_tell": 3}, "mean_difference": 0.114, "mean_absolute_difference_as_percent_of_the_mean_size": 5.5, "mean_absolute_difference_in_changes_between_members_as_percent_of_their_mean_size": null}, "PBEsol against r²SCAN+rVV10": {"on_each_member's_sign": {"agree": 3, "disagree": 0}, "on_each_pair's_order": {"agree": 0, "disagree": 0, "too_close_to_tell": 3}, "mean_difference": 0.32, "mean_absolute_difference_as_percent_of_the_mean_size": 15.5, "mean_absolute_difference_in_changes_between_members_as_percent_of_their_mean_size": null}, "LDA against r²SCAN+rVV10": {"on_each_member's_sign": {"agree": 3, "disagree": 0}, "on_each_pair's_order": {"agree": 0, "disagree": 0, "too_close_to_tell": 3}, "mean_difference": -0.116, "mean_absolute_difference_as_percent_of_the_mean_size": 5.6, "mean_absolute_difference_in_changes_between_members_as_percent_of_their_mean_size": null}, "one-shot HSE06 against r²SCAN+rVV10": {"on_each_member's_sign": {"agree": 3, "disagree": 0}, "on_each_pair's_order": {"agree": 0, "disagree": 1, "too_close_to_tell": 2}, "mean_difference": 0.366, "mean_absolute_difference_as_percent_of_the_mean_size": 17.7, "mean_absolute_difference_in_changes_between_members_as_percent_of_their_mean_size": null}, "HSE06 against r²SCAN+rVV10": {"on_each_member's_sign": {"agree": 3, "disagree": 0}, "on_each_pair's_order": {"agree": 0, "disagree": 1, "too_close_to_tell": 2}, "mean_difference": 0.362, "mean_absolute_difference_as_percent_of_the_mean_size": 17.5, "mean_absolute_difference_in_changes_between_members_as_percent_of_their_mean_size": null}}}, {"quantity": "the mean surface stress, in N/m", "methods_and_checks": ["Single points, in VASP unless another code is named, on r²SCAN+rVV10 structures that the learned potential PET-MAD searched, at 0 K with static nuclei. One-shot HSE06 is HSE06's energy and levels on r²SCAN+rVV10's orbitals, without self-consistency. It hasn't been checked against measurements. A search with twice the effort, from another seed, found a lower form, by over 0.02 J/m², in 3 of 34 films with an ending or moved ions that keep their phase. The largest gain was 0.09 J/m², or 8% of their mean surface energy. The records give the forms so found, but a film with no such start may have missed as much."], "members": [{"member": "HfO2", "note": "A film that we count as having left this phase is 0.46 J/m² lower in r²SCAN+rVV10. Any faces with which it leaves its phase are passed over, so its faces needn't be those that it has at other thicknesses. The bare film that its change counts from is only metastable, 0.19 J/m² over one that has left the phase, in r²SCAN+rVV10.", "r²SCAN+rVV10": -3.35}, {"member": "ZrO2", "note": "A film that we count as having left this phase is 0.38 J/m² lower in r²SCAN+rVV10. Any faces with which it leaves its phase are passed over, so its faces needn't be those that it has at other thicknesses. The bare film that its change counts from is only metastable, 0.03 J/m² over one that has left the phase, in r²SCAN+rVV10.", "r²SCAN+rVV10": -3.38}, {"member": "Hf0.5Zr0.5O2", "note": "A film that we count as having left this phase is 0.41 J/m² lower in r²SCAN+rVV10. Any faces with which it leaves its phase are passed over, so its faces needn't be those that it has at other thicknesses. The bare film that its change counts from is only metastable, 0.13 J/m² over one that has left the phase, in r²SCAN+rVV10.", "r²SCAN+rVV10": -3.3}]}]}